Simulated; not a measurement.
{"formula": "MoP2O7", "space_group": "P2_1", "property": "effective masses", "method": {"name": "r²SCAN+U without spin–orbit coupling or phonons, as the bare bands' conductivity masses, averaged over each edge's carriers at 300 K", "program": "The DFT code and BoltzTraP2 26.3.1"}, "notes": ["A carrier's mass is the harmonic mean over directions.", "The distance to the next band is the least at one k-point, among the states within 0.1 eV of the edge.", "A density-of-states mass is that of one band with both spins which would hold as many carriers.", "The moments are held in their order, which a real crystal may have lost at 300 K. Another order, even of nearly the same energy, can halve or double a heavy mass.", "Values are capped at 50 mₑ. A heavier mass is only rough, and the interpolation's noise can make it far too light.", "These masses can depend strongly on the U, and with the same U two codes differed by a quarter in one of our tests. Real carriers in such a crystal may hop as small polarons, which are left out.", "Coordinates of k are in the reciprocal axes of the conventional cell.", "The remaining notes are on the crystal's structure and ground state.", "The gap in r²SCAN+U may be too narrow, but a U on Mo or W can also open a gap in a crystal that is really a metal.", "r²SCAN+U can choose the wrong magnetic order, or give one to a crystal that really has none."], "caution": "Some of these results are doubtful; see the notes after them.", "structure": {"cell": {"a": 4.915, "b": 8.325, "c": 7.037, "beta": 106.54}, "sites": [["Mo", "2a", 0.2193, 0, 0.2286], ["P", "2a", 0.237, 0.7367, 0.6118], ["P", "2a", 0.3846, 0.3108, 0.0025], ["O", "2a", -0.0091, 0.6802, 0.685], ["O", "2a", 0.1466, 0.4336, 0.9622], ["O", "2a", 0.1379, 0.8386, 0.4303], ["O", "2a", 0.2856, 0.1396, 0.0042], ["O", "2a", 0.4243, 0.854, 0.7795], ["O", "2a", 0.4258, 0.5948, 0.5901], ["O", "2a", 0.4336, 0.827, 0.1401]], "relaxed_in": "r²SCAN+U (U = 2.7 eV on Mo)", "starting_structure": "a calculated one from the Alexandria database"}, "values": {"electron_mass_mₑ": 7.2, "electron_masses_by_direction_mₑ": {"along a": 2.7, "along b": 22, "normal to the ab plane": "over 50"}, "electron_density_of_states_mass_mₑ": 6.9, "effective_density_of_conduction_states_at_300_K_per_cm3": 4.6e+20, "conduction_bottom_at": "Γ", "distance_to_the_next_conduction_band_of_its_spin_eV": 0.0, "distance_to_the_conduction_bottom_of_the_other_spin_eV": 1.15, "hole_mass_mₑ": 9.5, "hole_masses_by_direction_mₑ": {"along b": 6.3, "at 18° from a": 10, "at 18° from the normal to the ab plane": 18}, "hole_density_of_states_mass_mₑ": 10, "effective_density_of_valence_states_at_300_K_per_cm3": 8.2e+20, "valence_top_at": "zone-boundary point k = (0.5, 0, 0)", "distance_to_the_next_valence_band_of_its_spin_eV": 0.0, "distance_to_the_valence_top_of_the_other_spin_eV": 1.38}, "ground_state": {"method": "r²SCAN+U", "program": "dft", "energy_above_hull_meV_per_atom": 0, "magnetic_order": "ferromagnetic"}, "notes_on_the_results": {"notes": ["Electrons, whose edge lies at Γ: 2.72 mₑ along a, 21.7 along b and 180 normal to the ab plane, with a harmonic mean of 7.15. Their density-of-states mass, that of one band with both spins which would hold as many carriers as all their valleys do, is 6.93 mₑ. At the edge's own wavevector, the next band of its spin lies 0.09 eV higher. Among the states within 0.1 eV of the edge, that vertical distance falls to zero. The other spin's edge lies about 1.15 eV higher."], "on_the_method": {"known_error": "We have no test on magnets or on bands as narrow as its electrons' and holes', whose masses depend strongly on the functional and the U, and whose real carriers often hop as small polarons."}}, "run_times": {"this_property": ["r²SCAN+U single point with band energies, 5 runs (20 atoms, 160 k-points, spin-polarised): from 33 s (bands at 65 k-points) to 86 s (bands at 320 k-points) on 16 vCPUs, summing to 5.3 min.", "BoltzTraP2, band interpolation and Boltzmann transport (20 atoms, 6 bands, 513 irreducible k-points): 5 s on 4 vCPUs (Intel Xeon).", "Together these used 85 vCPU-minutes."]}}